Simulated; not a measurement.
{"formula": "KAg2SbS4", "space_group": "I-42m", "property": "the gap in a hybrid made for molecules, with unscreened exchange at long range", "method": {"name": "a long-range corrected hybrid, starting from the crystal as relaxed in r²SCAN+rVV10", "program": "dft", "settings": {"hybrid": "CAM-B3LYP"}, "run_in": "CAM-B3LYP", "as_run": ["The DFT code calculated the crystal as relaxed in r²SCAN+rVV10, with no atom moved, in CAM-B3LYP, which has 19% exact exchange at short range and 65% at long range, with parameters fitted to molecules."], "in_general": "CAM-B3LYP (Yanai et al., 2004) and LC-ωPBE (Vydrov and Scuseria, 2006) lack a crystal's screening. Spin–orbit coupling and zero-point motion are left out. Allowing for those, in our tests CAM-B3LYP's gaps were 1 to 3 eV too wide in semiconductors and main-group oxides, and LC-ωPBE's 4 to 5, reaching 5 and 7 with partly filled d shells. CAM-B3LYP was within about 1 eV in alkali halides and alkaline-earth fluorides. The DFT code gives the levels and the moments. Our own scripts find the band edges, taking levels between the k-mesh's points from a like hybrid of shorter range."}, "notes": ["The DFT code calculated the crystal as relaxed in r²SCAN+rVV10, with no atom moved, in CAM-B3LYP, which has 19% exact exchange at short range and 65% at long range, with parameters fitted to molecules."], "values": {"band_gap_by_CAM-B3LYP_in_eV": 3.95}, "structure": {"cell": {"a": 6.865, "c": 8.349}, "sites": [["K", "2a", 0, 0, 0], ["Ag", "4d", 0, 0.5, 0.25], ["Sb", "2b", 0, 0, 0.5], ["S", "8i", 0.1996, 0.1996, 0.3409]], "relaxed_in": "r²SCAN+rVV10", "starting_structure": "a measured one from the Crystallography Open Database"}, "notes_on_the_results": {"notes": ["Band gap (CAM-B3LYP): 3.95 eV, indirect, from the zone-boundary point k = (0, 0, 1) to Γ. The least direct gap is 4.85 eV, at the zone-boundary point k = (0, 0, 1). r²SCAN+rVV10's own gap is 0.59 eV, and its least direct gap is 1.34 eV. Here k is in the reciprocal axes of the conventional cell."]}, "run_times": {"this_calculation": ["CAM-B3LYP single point (8 atoms, 5×5×5 k-mesh): 57 s on 16 vCPUs (AMD EPYC).", "The DFT code, double-range-separated hybrid single point with band energies (8 atoms, 5×5×5 k-mesh, bands at 2 k-points): 45 s on 16 vCPUs (AMD EPYC).", "Together these used 27 vCPU-minutes."]}}